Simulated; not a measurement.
{"formula": "Y8Sn3AsTe4", "space_group": "R-3m", "property": "electric field gradients and quadrupole couplings", "method": {"name": "r²SCAN+rVV10", "program": "dft", "known_error": "In our tests on 74 crystals, 83 quadrupole couplings of various elements lay typically 10% from the measured ones, and within 25% four times in five, though small ones can be far off."}, "notes": ["The gradients are for atoms at rest. Vzz is the tensor's principal value of largest size. A coupling is the size of eQVzz/h, for the isotope's tabulated quadrupole moment Q (Stone, IAEA, INDC(NDS)-0833, 2021). A site's number counts its element's sites in the structure's order.", "Spin–orbit coupling is left out, which can move the gradients at and beside Sn and Te. In our tests it moved some heavy elements' by next to nothing, and Bi's in Bi₂Se₃ by over half."], "caution": "Some of these results are doubtful; see the notes after them.", "structure": {"cell": {"a": 8.675, "c": 21.402}, "sites": [["Y", "6c", 0, 0, 0.2456], ["Y", "18h", 0.1637, 0.8363, 0.5764], ["Sn", "9d", 0.5, 0, 0.5], ["As", "3b", 0, 0, 0.5], ["Te", "3a", 0, 0, 0], ["Te", "9e", 0.5, 0, 0]], "relaxed_in": "r²SCAN+rVV10", "starting_structure": "a calculated one from the Alexandria database"}, "values": {"sites": {"Y1": {"Vzz_1e21_V_per_m2": 0.39, "asymmetry": 0.0}, "Y2": {"Vzz_1e21_V_per_m2": 2.1, "asymmetry": 0.33}, "Sn": {"Vzz_1e21_V_per_m2": 1.21, "asymmetry": 0.53}, "As": {"Vzz_1e21_V_per_m2": 1.84, "asymmetry": 0.0, "Vzz_axis": "along c", "isotope": "75As", "quadrupole_coupling_size_MHz": 13.8, "highest_NQR_line_MHz": 6.91}, "Te1": {"Vzz_1e21_V_per_m2": -2.45, "asymmetry": 0.0}, "Te2": {"Vzz_1e21_V_per_m2": 2.96, "asymmetry": 0.8}}}, "ground_state": {"method": "r²SCAN+rVV10", "program": "dft", "energy_above_hull_meV_per_atom": 11, "magnetic_order": "none"}, "notes_on_the_results": {"notes": ["By Löwdin's projections, As's p orbital along the axis of Vzz holds 1.38 electrons, and the two across it 1.37 each on average. These counts move charge from anions to cations, so they compare only between sites with like neighbours, and to about 0.03 electron. In our tests an imbalance of under 0.2 electron followed the gradient poorly.", "At Y1, Y2, Sn, Te1 and Te2, a coarser mesh of k-points may change the gradient by up to a quarter, or by 0.04 × 10²¹ V/m² where it is small."]}, "run_times": {"this_property": ["r²SCAN+rVV10 single point with electric field gradients, 2 runs (16 atoms): 14 s (6×6×6 k-mesh) and 17 s (432 k-points) on 16 vCPUs (AMD EPYC).", "r²SCAN+rVV10 single point (16 atoms, 8×8×8 k-mesh): 34 s on 16 vCPUs (AMD EPYC).", "Together these used 17 vCPU-minutes."]}}